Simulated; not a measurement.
{"formula": "InHF", "space_group": "C2/m", "property": "Bader charges", "method": {"name": "r²SCAN+rVV10, with Bader's analysis of the density", "program": "our DFT code", "known_error": "In our tests on over 100 crystals, our DFT code's and VASP's mean charges of an element differed by 0.01 e in the median, and by about 0.3 e at most, in perchlorates, where our DFT code's match a calculation with all the electrons."}, "notes": ["A Bader charge is not an oxidation state: in a salt it's usually smaller, and in an alloy it also counts how the atoms share the space.", "Our own script averages the atoms' charges, and gives any maximum of the density on a bond between two like atoms of a non-metal or metalloid to those atoms.", "Electrons between the atoms, as in an electride, count as an atom's unless the density has a maximum there."], "structure": {"cell": {"a": 9.934, "b": 3.868, "c": 5.391, "beta": 116.35}, "sites": [["In", "4i", 0.1731, 0, 0.6619], ["H", "4g", 0, 0.0966, 0], ["F", "4i", 0.3485, 0, 0.1067]], "relaxed_in": "r²SCAN+rVV10", "starting_structure": "a calculated one from the Alexandria database"}, "values": {"mean_charges_e": {"In": 0.82, "H": -0.01, "F": -0.81}, "mean_basin_volumes_Å3": {"In": 25.7, "H": 6.6, "F": 14.2}}, "ground_state": {"method": "r²SCAN+rVV10", "program": "our DFT code", "energy_above_hull_meV_per_atom": 79, "magnetic_order": "none"}, "notes_on_the_results": {"notes": ["The remaining notes are on the crystal's structure and ground state.", "The crystal's relaxation began in space group P-1 with 6 atoms in the primitive cell, and ended within 0.03 Å of the higher symmetry of space group C2/m."]}, "run_times": {"this_property": ["Our DFT code, r²SCAN+rVV10 single point with Bader charges (6 atoms, 1,053 k-points): 16 s on 16 vCPUs (Intel Xeon)."]}}